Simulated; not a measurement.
{"formula": "Y3RhSi2", "space_group": "Pnma", "property": "plasma frequency and Fermi velocity", "method": {"name": "r²SCAN", "program": "The DFT code and BoltzTraP2 26.3.1", "known_error": "In our tests on 28 metals, its plasma frequencies missed the measured ones by 13% in the median and were mostly too high, most of all in the magnets Fe and FeSn, at 1.7 and 2.6 times the measured."}, "notes": ["BoltzTraP2 interpolated the bands from 192 irreducible k-points. The sums over the Fermi surface are at 300 K, without spin–orbit coupling. The plasma frequency is Drude's, unscreened. All electrons are taken to have one mean free path λ, which isn't calculated. Correlations that make electrons heavier are left out.", "These are the figures of the magnetic order that is given, and can change much with that order."], "caution": "The crystal's structure or ground state is in some doubt; see the notes after the results.", "structure": {"cell": {"a": 11.533, "b": 4.158, "c": 11.314}, "sites": [["Y", "4c", 0.0569, 0.25, 0.1261], ["Y", "4c", 0.2166, 0.25, 0.8016], ["Y", "4c", 0.3808, 0.25, 0.0567], ["Rh", "4c", 0.1298, 0.25, 0.3671], ["Si", "4c", 0.3062, 0.25, 0.496], ["Si", "4c", 0.4816, 0.25, 0.8122]], "relaxed_in": "r²SCAN", "starting_structure": "a calculated one from the Alexandria database"}, "values": {"plasma_frequency_eV": 1.88, "rms_fermi_velocity_1e5_m_per_s": 2.55, "resistivity_times_mean_free_path_1e-16_ohm_m2": 37.6, "lowest_plasma_frequency_eV": 1.05, "highest_plasma_frequency_eV": 2.88, "resistivity_times_mean_free_path_along_best_axis_1e-16_ohm_m2": 16.8, "resistivity_times_mean_free_path_along_worst_axis_1e-16_ohm_m2": 104, "spin_polarisation_of_current_percent": 25}, "ground_state": {"method": "r²SCAN", "program": "dft", "energy_above_hull_meV_per_atom": 16, "magnetic_order": "ferromagnetic", "kind_of_order_is_decided_in_this_method": false}, "notes_on_the_results": {"notes": ["The plasma frequency is 2.88 eV along b, 1.10 along a and 1.05 along c, with a root mean square of 1.88.", "The resistivity times λ is 16.8 × 10⁻¹⁶ Ω m² along b, 95.5 along a and 104 along c, with a harmonic mean of 37.6.", "The mean plasma frequency is 1.49 eV for the majority spin and 1.15 eV for the minority spin, which add in squares. In these sums the two spins have 0.34 and 0.13 states per eV and atom, with root-mean-square velocities of 2.38 and 2.92 × 10⁵ m/s. With one relaxation time, the current's spin polarisation is 25%, in favour of the majority spin.", "The remaining notes are on the crystal's structure and ground state.", "The magnetic order is undecided, since a rougher run with opposed spins, which are slight within the atomic spheres, ended near or below parallel spins and wasn't followed up. DFT often gives a metal weak moments that the real one lacks, so this one's may not be real."]}, "run_times": {"this_property": ["r²SCAN single point with band energies, 5 runs (24 atoms, 162 k-points, spin-polarised): from 58 s (bands at 36 k-points) to 3.2 min (bands at 320 k-points) on 16 vCPUs (AMD EPYC), summing to 9.6 min.", "BoltzTraP2, band interpolation and Boltzmann transport, 3 runs (24 atoms): from 4 s (28 bands, 36 irreducible k-points) to 5 s (29 bands, 192 irreducible k-points) on 4 vCPUs (AMD EPYC), summing to 14 s.", "Together these used 2.6 vCPU-hours."]}}